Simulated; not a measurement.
{"formula": "ScAuGe", "space_group": "Pnma", "property": "Bader charges", "method": {"name": "r²SCAN, with Bader's analysis of the density", "program": "our DFT code", "known_error": "In our tests on over 100 crystals, our DFT code's and VASP's mean charges of an element differed by 0.01 e in the median, and by about 0.3 e at most, in perchlorates, where our DFT code's match a calculation with all the electrons."}, "notes": ["A Bader charge is not an oxidation state: in a salt it's usually smaller, and in an alloy it also counts how the atoms share the space.", "Our own script averages the atoms' charges, and gives any maximum of the density on a bond between two like atoms of a non-metal or metalloid to those atoms.", "Electrons between the atoms, as in an electride, count as an atom's unless the density has a maximum there.", "The values leave out spin–orbit coupling."], "caution": "The crystal's structure or ground state is in some doubt; see the notes after the results.", "values": {"mean_charges_e": {"Sc": 1.59, "Au": -0.94, "Ge": -0.65}, "mean_basin_volumes_Å3": {"Sc": 11.5, "Au": 23.0, "Ge": 20.1}}, "structure": {"cell": {"a": 6.81, "b": 4.095, "c": 7.821}, "sites": [["Sc", "4c", 0.0295, 0.25, 0.1844], ["Au", "4c", 0.1482, 0.25, 0.5613], ["Ge", "4c", 0.2399, 0.25, 0.8783]], "relaxed_in": "r²SCAN", "starting_structure": "a calculated one from the Open Quantum Materials Database"}, "ground_state": {"method": "r²SCAN", "program": "our DFT code", "energy_above_hull_meV_per_atom": 27, "magnetic_order": "none"}, "notes_on_the_results": {"notes": ["The remaining notes are on the crystal's structure and ground state.", "The crystal lies 27 meV per atom above another structure of this formula, a measured one (COD 1510169) in space group P6_3mc.", "The ground state's bands, in r²SCAN, touch or overlap only slightly, and that functional can close a real gap."]}, "run_times": {"this_property": ["Our DFT code, r²SCAN single point with Bader charges (12 atoms, 420 k-points): 22 s on 16 vCPUs (Intel Xeon)."]}}